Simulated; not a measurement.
{"formula": "Ga4SnO8", "space_group": "C2/m", "property": "phonon spectrum", "method": {"name": "harmonic phonons by finite displacements in r²SCAN", "program": "The DFT code for the forces and phonopy 4.13 for the interpolation, with our own scripts for the force constants and sums", "known_error": "In our tests of r²SCAN on insulators without moments, the highest optical frequency at Γ, without any longitudinal shift, was typically 1.3% from the measured one (91 crystals) and the entropy at 298 K 1.2% (62), with nine in ten within about 6 and 4%, but one soft polar mode was 30% too low."}, "notes": ["The force constants are from frozen waves at 14 distinct wavevectors, on a superlattice that is at least 12 Å across.", "The LO–TO splitting is from Born charges and ε∞ found by perturbation theory with r²SCAN.", "The sums over the modes are given whether or not the crystal survives to each temperature, and leave out anharmonicity and thermal expansion.", "An instability between the calculated wavevectors could be missed, as could a weak one to a uniform strain.", "The Debye temperature is that of a Debye spectrum with the same mean frequency, and can lie far from the usual one, which rests on the sound waves.", "The dispersion's lines are in the reciprocal axes of the conventional cell, and run from Γ up to the wave that doubles the primitive cell. A point with * is interpolated, which is least sure for the lowest branches, and can make a real mode imaginary. At ζ = 0 the longitudinal modes have their shift for that direction.", "Wavevectors q are in the reciprocal axes of the conventional cell.", "The values leave out spin–orbit coupling.", "The remaining notes are on the crystal's structure and ground state.", "The gap in r²SCAN is typically 20 to 30% too narrow, by our tests."], "structure": {"cell": {"a": 12.133, "b": 3.093, "c": 9.591, "beta": 123.43}, "sites": [["Ga", "4i", 0.2395, 0, 0.6335], ["Ga", "4i", 0.4649, 0, 0.2932], ["Sn", "2a", 0, 0, 0], ["O", "4i", 0.1037, 0, 0.6827], ["O", "4i", 0.172, 0, 0.2278], ["O", "4i", 0.3543, 0, 0.54], ["O", "4i", 0.4372, 0, 0.0834]], "relaxed_in": "r²SCAN", "starting_structure": "a calculated one from the Open Quantum Materials Database"}, "values": {"has_imaginary_modes": false, "highest_frequency_cm-1": 780, "optical_frequencies_at_gamma_cm-1": [106, 122, 130, 147, 148, 151, 155, 199, 218, 219, 243, 243, 284, 288, 320, 323, 341, 342, 390, 419, 439, 442, 446, 454, 499, 518, 563, 584, 628, 635, 682, 685, 709, 723, 737, 777], "frequencies_at_zone_boundary_cm-1": {"q = (0, 0, 1/2)": [57, 70, 71, 74, 133, 136, 142, 145, 153, 160, 178, 187, 237, 239, 273, 288, 291, 314, 318, 342, 370, 414, 415, 442, 448, 449, 457, 493, 521, 592, 615, 640, 682, 682, 685, 708, 728, 771, 780], "q = (1, 0, 1/2)": [59, 86, 93, 104, 111, 131, 143, 146, 148, 158, 190, 195, 245, 250, 268, 274, 287, 313, 320, 333, 341, 375, 438, 442, 455, 457, 491, 498, 516, 583, 601, 605, 682, 685, 707, 721, 732, 755, 772], "q = (1, 0, 0)": [63, 87, 99, 103, 110, 115, 134, 151, 156, 180, 185, 210, 234, 244, 258, 286, 287, 298, 320, 341, 348, 378, 439, 442, 453, 458, 478, 493, 519, 593, 594, 642, 682, 685, 696, 700, 723, 769, 775], "q = (1/2, 1/2, 0)": [120, 145, 150, 154, 161, 172, 181, 186, 200, 208, 220, 249, 256, 276, 280, 315, 318, 327, 337, 348, 384, 392, 402, 436, 455, 520, 538, 564, 574, 588, 620, 629, 649, 653, 692, 695, 707, 747, 758], "q = (1/2, 1/2, 1/2)": [122, 145, 151, 159, 162, 167, 178, 194, 199, 204, 220, 245, 266, 270, 279, 309, 320, 330, 337, 348, 387, 394, 400, 438, 452, 513, 539, 568, 575, 598, 608, 632, 645, 657, 686, 702, 704, 750, 755]}, "dispersion_cm-1": {"(ζ, 0, 0)": {"ζ = 0": [0, 0, 0, 106, 122, 132, 147, 148, 151, 155, 210, 218, 229, 243, 250, 284, 288, 320, 323, 342, 345, 409, 419, 442, 446, 454, 460, 499, 518, 584, 618, 635, 682, 685, 705, 716, 737, 737, 777], "ζ = 1/2": [53, 54, 87, 102, 105, 118, 138, 143, 153, 165, 205, 225, 232, 249, 258, 276, 287, 308, 325, 335, 341, 396, 433, 442, 448, 456, 469, 496, 518, 587, 607, 638, 682, 685, 704, 714, 718, 758, 778], "ζ = 1": [63, 87, 99, 103, 110, 115, 134, 151, 156, 180, 185, 210, 234, 244, 258, 286, 287, 298, 320, 341, 348, 378, 439, 442, 453, 458, 478, 493, 519, 593, 594, 642, 682, 685, 696, 700, 723, 769, 775]}, "(0, ζ, 0)": {"ζ = 0": [0, 0, 0, 106, 123, 130, 148, 148, 151, 155, 199, 218, 219, 243, 243, 284, 320, 322, 323, 341, 342, 390, 419, 439, 442, 446, 499, 517, 563, 581, 584, 628, 635, 682, 709, 723, 737, 765, 777], "ζ = 1/2": [119, 146, 147, 159, 159, 166, 181, 186, 200, 216, 222, 249, 251, 276, 281, 305, 318, 336, 338, 343, 383, 398, 400, 436, 454, 514, 537, 570, 571, 592, 619, 632, 646, 656, 688, 697, 707, 748, 757], "ζ = 1": [63, 87, 99, 103, 110, 115, 134, 151, 156, 180, 185, 210, 234, 244, 258, 286, 287, 298, 320, 341, 348, 378, 439, 442, 453, 458, 478, 493, 519, 593, 594, 642, 682, 685, 696, 700, 723, 769, 775]}, "(0, 0, ζ)": {"ζ = 0": [0, 0, 0, 106, 122, 130, 147, 148, 151, 155, 200, 218, 226, 243, 258, 284, 288, 323, 333, 342, 354, 414, 419, 442, 446, 449, 454, 499, 518, 584, 615, 635, 682, 685, 686, 711, 737, 767, 777], "ζ = 1/4*": [32, 37, 73, 91, 108, 129, 146, 152, 153, 164, 190, 203, 229, 238, 268, 288, 291, 311, 330, 342, 362, 414, 418, 442, 447, 450, 455, 496, 519, 588, 615, 637, 682, 684, 685, 710, 732, 771, 777], "ζ = 1/2": [57, 70, 71, 74, 133, 136, 142, 145, 153, 160, 178, 187, 237, 239, 273, 288, 291, 314, 318, 342, 370, 414, 415, 442, 448, 449, 457, 493, 521, 592, 615, 640, 682, 682, 685, 708, 728, 771, 780]}}, "density_of_states": {"bin_width_cm-1": 40, "percent_of_modes": [0, 1, 4, 9, 9, 8, 8, 7, 5, 5, 5, 3, 4, 4, 4, 5, 4, 6, 5, 2]}, "mean_frequency_cm-1": 390, "mean_frequency_by_element_cm-1": {"Ga": 243, "Sn": 219, "O": 485}, "debye_temperature_of_the_mean_frequency_K": 748, "widest_gap_cm-1": 0, "zero_point_energy_meV_per_atom": 72.6, "vibrational_free_energy_meV_per_atom": {"50 K": 72, "100 K": 71, "200 K": 64, "298 K": 49, "600 K": -30, "1000 K": -189}, "vibrational_entropy_J_per_K_mol_atoms": {"50 K": 0.8, "100 K": 3.7, "200 K": 10.9, "298 K": 17.4, "600 K": 32.0, "1000 K": 44.0}, "isochoric_heat_capacity_J_per_K_mol_atoms": {"50 K": 2.1, "100 K": 6.9, "200 K": 14.1, "298 K": 18.3, "600 K": 22.8, "1000 K": 24.1}, "isochoric_specific_heat_at_298_K_J_per_g_K": 0.452, "mean_on_site_force_constant_N_per_m": {"Ga": 319, "Sn": 461, "O": 255}, "rms_displacement_along_one_axis_at_298_K_Å": {"Ga": 0.064, "Sn": 0.06, "O": 0.075}, "rms_displacement_along_one_axis_at_0_K_Å": {"Ga": 0.036, "Sn": 0.03, "O": 0.053}, "rms_displacement_by_axis_at_298_K_Å": {"Ga": {"a": 0.064, "b": 0.06, "c": 0.065}, "Sn": {"a": 0.073, "b": 0.051, "c": 0.059}, "O": {"a": 0.079, "b": 0.068, "c": 0.077}}}, "ground_state": {"method": "r²SCAN", "program": "dft", "energy_above_hull_meV_per_atom": 10, "magnetic_order": "none"}, "notes_on_the_results": {"notes": ["The optical frequencies at Γ are without the shift of the longitudinal modes, which takes none above the highest.", "The zone's boundary is listed only where a wave doubles the cell. The softest mode there has 40% of its kinetic energy on Ga, 40% on Sn and 20% on O, and moves the atoms mostly along b.", "The spectrum has no gap wider than 6 cm⁻¹."]}, "run_times": {"this_property": ["r²SCAN single point (13 atoms, 192 k-points): 18 s on 4 vCPUs (AMD EPYC).", "r²SCAN single point, 238 runs: from 8 s (13 atoms, 192 k-points) to 2.2 min (52 atoms, 48 k-points) on 16 vCPUs, summing to 2.1 h.", "r²SCAN DFPT permittivity and Born charges with their ground state (13 atoms, 108 k-points, further k-points of its own for the field's response): 3.1 min on 4 vCPUs (AMD EPYC 7R43).", "phonopy, phonon spectrum and thermal properties from given force constants (13 atoms): 7 s on 4 vCPUs (AMD EPYC).", "phonopy, phonon density of states from given force constants (13 atoms): 4 s on 4 vCPUs (AMD EPYC).", "phonopy, phonon dispersion from given force constants (13 atoms): 2 s on 4 vCPUs (AMD EPYC).", "Together these used 34 vCPU-hours."]}}